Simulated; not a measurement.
{"formula": "Cs2ZrI2Br4", "space_group": "I4/mmm", "property": "relaxed structure and formation energy", "method": {"name": "r²SCAN+rVV10", "program": "dft"}, "notes": ["A learned potential took the relaxation's first steps, and DFT finished it. No distortion of lower symmetry was looked for, except any that an order of spins or orbitals brings, so the crystal may be unstable against one.", "The values with spin–orbit coupling rest on a further run, with no atom moved. All the others leave it out.", "The hull is built from a list of measured and predicted phases of these elements, in the same method. Most of those were relaxed by a learned potential and then loosely by DFT, which in a few left the potential's cell as it was.", "In our tests the cohesive energies of 22 transition metals missed by 0.4 eV per atom on average, and a compound carries its elements' errors in proportion.", "Our list of phases has no other structure of this formula, so none was compared.", "The gap of a halide in r²SCAN+rVV10 is typically 25 to 35% too narrow, by our tests.", "With spin–orbit coupling a gap in r²SCAN+rVV10 is usually too narrow, so it needn't be nearer the real one than the gap without."], "structure": {"cell": {"a": 7.865, "c": 11.05}, "sites": [["Cs", "4d", 0, 0.5, 0.25], ["Zr", "2a", 0, 0, 0], ["I", "4e", 0, 0, 0.2602], ["Br", "8h", 0.2362, 0.2362, 0]], "relaxed_in": "r²SCAN+rVV10", "before_relaxation": {"source": "a calculated one from the Alexandria database", "space_group": "I4/mmm", "cell": {"a": 8.163, "c": 11.454}, "sites": [["Cs", "4d", 0, 0.5, 0.25], ["Zr", "2a", 0, 0, 0], ["I", "4e", 0, 0, 0.2536], ["Br", "8h", 0.2295, 0.2295, 0]]}}, "values": {"formation_energy_eV_per_atom": -1.767, "energy_above_hull_meV_per_atom": 7, "cohesive_energy_eV_per_atom": 3.59, "band_gap_eV": 2.46, "gap_is_direct": false, "least_direct_gap_eV": 2.49, "density_g_per_cm3": 4.52, "volume_Å3_per_atom": 37.98, "magnetic_order": "none", "formation_energy_with_spin_orbit_eV_per_atom": -1.76, "band_gap_with_spin_orbit_eV": 2.25, "least_direct_gap_with_spin_orbit_eV": 2.25, "dimensions_of_bonding": 3, "is_polar": false, "nearest_neighbours_Å": {"Zr–Br": 2.63, "Zr–I": 2.87, "Cs–Br": 3.92}, "neighbours": {"Cs": "8 Br at 3.92 Å and 4 I at 3.93 Å [CsBr₈I₄ cuboctahedron]", "Zr": "4 Br at 2.63 Å and 2 I at 2.87 Å [ZrBr₄I₂ octahedron]", "I": "1 Zr at 2.87 Å and 4 Cs at 3.93 Å", "Br": "1 Zr at 2.63 Å and 4 Cs at 3.92 Å"}, "lowest_mixture_of_other_formulas": [{"formula": "Cs2ZrBr6", "space_group": "Fm-3m", "share_of_atoms": 0.667, "formation_energy_eV_per_atom": -1.925, "structure_is_by_analogy": true}, {"formula": "Cs2ZrI6", "space_group": "Fm-3m", "share_of_atoms": 0.333, "formation_energy_eV_per_atom": -1.472, "structure_is_from": "the Materials Project"}], "energy_above_that_mixture_meV_per_atom": 7}, "notes_on_the_results": {"notes": ["The formation energy is relative to bcc Cs, ω-Zr (lower in r²SCAN+rVV10 than its usual form), solid I₂ and solid Br₂.", "No moments survive from a start with parallel spins.", "The band gap is indirect, from Γ to the zone-boundary point k = (0.5, 0.5, 0). The least direct gap lies at Γ. Here k is in the reciprocal axes of the conventional cell."], "on_the_method": {"known_error": "On compounds with a large volume per atom in our tests, it missed measured formation enthalpies by 0.06 eV per atom and volumes by 1.7% on average. Its competing phases and elements may have used any of our builds. Put on one zero, their energies agreed within 0.13 meV per atom in nine of ten, but about one magnetic run in fifty ended in another state."}}, "run_times": {"relaxation_and_ground_state": ["The learned potential PET-MAD, first guess at the structure, which DFT may not use (9 atoms): 11 s on 4 vCPUs (Intel Xeon).", "r²SCAN+rVV10 single point, 2 runs (9 atoms): 6 s (16 k-points) and 11 s (3×3×3 k-mesh, spin-polarised) on 4 vCPUs (AMD EPYC).", "r²SCAN+rVV10 relaxation (9 atoms, 3×3×3 k-mesh, 6 steps): 12 s on 4 vCPUs (AMD EPYC).", "r²SCAN+rVV10 relaxation (9 atoms, 5×5×5 k-mesh, 2 steps): 5 s on 16 vCPUs (AMD EPYC).", "r²SCAN+rVV10 single point with band energies, 2 runs (9 atoms, 3×3×3 k-mesh): 6 s (bands at 7 k-points) and 13 s (bands at 30 k-points) on 4 vCPUs (AMD EPYC).", "r²SCAN+rVV10+SOC single point with band energies, 2 runs (9 atoms, 16 k-points): 6 s (with a search for the band edges over many further k-points) and 9 s (bands at 10 k-points) on 16 vCPUs (AMD EPYC).", "Together these used 9.3 vCPU-minutes."]}}